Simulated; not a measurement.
{"material": "amorphous SiO₂/largely crystalline HfO₂ with an oxide layer of 50% Li and 50% Sn, at 3.6×10¹⁴ cations/cm²", "family": "thinner and thicker dipole layers between amorphous silica and largely crystalline hafnia", "design": {"dopant": "Sn", "codopant": "Li", "share": 50, "cations": 4}, "added_cations_1e14_per_cm2": {"Li": 1.81, "Sn": 1.81}, "method": "Learned potentials made this structure. NEP89 quenched the two films, and PET-MAD relaxed them, and then, with every mass set to 25 u, melted the middle of the stack at 5000 K, held it at 3200 K for 4.5 ps, cooled it to 1400 K in 9 ps and then to 100 K, and relaxed it. r²SCAN at 500 eV (PAW, Γ point, dipole correction) then relaxed it for up to 12 steps, towards 0.12 eV/Å. Atoms tagged 0 stayed where the potentials put them, and those tagged 2 moved as one body. The undoped stacks' and crystalline oxides' values were calculated beforehand in the DFT code, with the same PAW files. A threshold shift is the vacuum step of a blank, which is the same stack with a layer of HfO₂, less this stack's. The blank's layer has as many cations as this one. What HSE06 adds to the blank is taken from a blank with eight. No cell was tested for whether bonds still join the silica to the hafnia.", "check_against_measurements": "At this dose the method failed its check. With La, Al and Y, mean shifts from the blank were 0.165 V off, where predicting no shift gives 0.166, though the three came out in the measured order. From the stack with no layer, which wasn't the check's zero, they were 0.05 V off. The measured values were interpolated or scaled from other doses, and the other elements and quantities are unchecked at this one. No measured shift was compared for Li. No measured shift was compared for Sn.", "limits": "There is no silicon channel, gate metal or fixed charge, and the layer was put at the interface by hand. The potentials have no explicit long-range electrostatics. PET-MAD's energies favour large dipoles more than r²SCAN's do, so it probably exaggerates differences between layers. The slab's free faces can set its gap. The melt's height is fixed by an assumed volume for each oxide, which the added thickness mostly repeats.", "note": "This is one small glass. Its step scatters from glass to glass by 0.6 to 1.2 V, depending on the layer, so only the mean of many is a prediction. A state's shares are as the DFT code divides it among the atoms, and another division would give other shares.", "zero_of_the_shifts": "The blank only adds HfO₂ to HfO₂, which should shift nothing, yet its vacuum step lies 0.21 ± 0.05 V from that of the stack with no layer, for an unknown cause. So the zero of these shifts is unsure by about that much, and those from the blank were mostly more negative than the measured ones.", "threshold_shift_of_all_cells_V": {"mean": -0.306, "standard_error": 0.077, "cells": 124, "mean_from_the_stack_with_no_layer": -0.094}, "r2SCAN": {"vacuum_step_hafnia_less_silica_eV": -0.859, "slab_gap_eV": 2.566, "highest_filled_state_shares": {"O": 0.95, "Si": 0.0, "Hf": 0.04, "Li": 0.0, "Sn": 0.0}, "lowest_empty_state_shares": {"O": 0.53, "Si": 0.05, "Hf": 0.03, "Li": 0.0, "Sn": 0.39}, "threshold_shift_V": 0.098, "largest_force_left_eV_per_angstrom": 0.102, "dopants": {"Li": {"effective_coordination_number": 2.9, "oxygen_bond_angstrom": 2.027, "share_of_its_oxygens_on_Si": 0.5, "share_of_its_oxygens_on_Hf": 0.83}, "Sn": {"effective_coordination_number": 4.23, "oxygen_bond_angstrom": 1.991, "share_of_its_oxygens_on_Si": 0.62, "share_of_its_oxygens_on_Hf": 0.38}}, "Si_O_Si_bridges": 42, "oxygens_on_one_Si": 12, "O_O_bonds": 0}, "structure_from_the_learned_potentials": {"cell_angstrom": [10.5, 10.5, 27.0], "elements": "O Si O O O Si Si Si Si O O Si O O Si O O Si O O O Si O O O O O Si Si Si O O O O O Si O Si O Si O O O Si Si O O O Si Si O O Si O Si O O O O O O Si O O Si O O O O O O Si Hf O O Hf O Hf O Hf O O Hf O Hf O O O O O Hf Hf Hf O O Hf O O O Hf O Hf O Hf O O O O Hf Hf Hf Hf O Hf O O O Hf O O O O O Hf O Hf O O O O Hf O O O O Hf O O O O O Hf O O O Li Sn O O Li O Sn O", "tags": "000101101000011110101101111000110100010111000001100111101000011001010111222211211122221111112221221122221111221112222112212122111112211121222211111111111", "positions_angstrom": [[9.705, 2.914, 5.097], [5.353, 4.503, 6.508], [2.316, 9.972, 5.622], [6.395, 3.554, 10.228], [0.91, 6.389, 7.437], [8.94, 5.664, 11.652], [5.943, 0.162, 11.358], [0.956, 6.766, 5.838], [2.043, 7.073, 11.519], [6.154, 0.969, 7.703], [7.594, 1.298, 5.535], [10.492, 2.656, 8.247], [0.578, 3.699, 7.152], [5.355, 1.64, 11.669], [5.058, 2.735, 10.544], [1.535, 7.133, 9.956], [2.059, 10.257, 10.276], [9.18, 1.547, 5.874], [7.98, 8.623, 9.978], [6.654, 5.392, 6.128], [1.653, 3.099, 11.156], [8.681, 8.362, 13.302], [1.204, 1.643, 8.625], [9.339, 9.408, 12.236], [5.118, 9.819, 12.501], [3.347, 8.014, 11.644], [10.399, 4.918, 11.63], [7.882, 5.614, 7.134], [3.874, 9.891, 6.158], [2.011, 6.292, 8.623], [8.726, 6.965, 12.525], [6.333, 6.326, 9.73], [5.508, 2.968, 5.991], [2.555, 5.558, 11.851], [10.183, 0.298, 5.524], [0.75, 9.684, 6.087], [4.953, 0.424, 5.456], [7.756, 7.135, 9.419], [9.308, 1.839, 7.472], [2.608, 4.336, 10.782], [9.955, 10.445, 9.879], [4.086, 3.848, 11.121], [0.666, 5.363, 5.015], [6.073, 1.426, 6.138], [3.725, 6.947, 6.32], [9.153, 5.271, 6.289], [5.13, 4.514, 8.129], [2.309, 4.816, 9.265], [0.05, 3.339, 11.19], [10.303, 4.247, 5.83], [4.221, 5.457, 5.863], [9.95, 3.194, 9.683], [0.926, 0.088, 9.126], [9.949, 2.452, 12.387], [6.334, 4.772, 9.191], [3.804, 10.355, 7.722], [7.526, 0.308, 11.172], [2.442, 7.147, 5.384], [4.506, 8.368, 6.083], [0.769, 9.697, 7.72], [0.193, 8.203, 5.621], [6.013, 2.531, 14.61], [5.301, 10.123, 9.945], [7.91, 7.113, 7.784], [4.909, 0.551, 8.672], [1.059, 7.501, 12.716], [7.689, 4.542, 8.355], [4.37, 1.951, 9.304], [3.37, 6.848, 7.917], [9.514, 8.139, 14.661], [7.118, 8.649, 13.642], [8.769, 9.818, 10.779], [0.89, 6.544, 21.546], [0.882, 2.542, 19.978], [0.89, 5.067, 20.162], [4.388, 1.29, 21.559], [9.647, 9.003, 18.249], [0.981, 8.109, 17.801], [2.64, 5.393, 21.979], [0.689, 2.341, 17.816], [4.963, 6.507, 16.715], [8.718, 3.229, 15.847], [6.138, 3.953, 20.452], [6.14, 0.142, 21.985], [0.887, 1.287, 21.558], [7.886, 10.32, 20.164], [3.764, 0.965, 16.919], [2.563, 3.358, 18.364], [6.496, 1.137, 18.176], [0.887, 3.849, 16.515], [5.962, 4.899, 16.342], [4.588, 2.385, 17.819], [7.889, 6.543, 21.549], [4.385, 7.791, 19.971], [0.888, 10.322, 20.157], [0.742, 6.955, 14.62], [2.637, 2.584, 21.933], [7.884, 2.543, 19.973], [9.213, 1.18, 17.862], [2.58, 10.351, 15.707], [6.141, 7.833, 21.926], [7.888, 1.292, 21.557], [4.389, 10.318, 20.17], [2.638, 3.951, 20.457], [5.534, 4.1, 14.387], [2.394, 5.788, 14.956], [1.165, 0.921, 16.584], [6.103, 8.955, 18.338], [6.138, 9.205, 20.454], [9.637, 9.208, 20.443], [4.361, 8.088, 17.728], [8.887, 3.461, 13.718], [2.662, 9.219, 18.247], [4.389, 6.538, 21.554], [2.632, 7.836, 21.924], [9.631, 2.587, 21.935], [7.884, 7.793, 19.964], [9.541, 4.961, 16.488], [4.396, 9.108, 15.787], [9.639, 5.398, 21.976], [4.388, 5.067, 20.163], [4.108, 3.95, 16.564], [9.639, 7.838, 21.914], [2.496, 5.056, 16.821], [4.385, 2.539, 19.974], [2.637, 9.204, 20.449], [7.362, 2.219, 13.8], [6.268, 2.658, 16.247], [9.528, 3.816, 18.304], [7.379, 9.738, 16.011], [7.831, 10.074, 17.864], [9.64, 0.143, 21.974], [6.139, 5.392, 21.977], [9.983, 5.211, 14.51], [2.463, 0.044, 13.701], [7.825, 2.61, 17.737], [2.634, 0.141, 21.978], [1.528, 8.581, 15.838], [7.888, 5.07, 20.161], [0.891, 7.792, 19.96], [6.135, 2.584, 21.928], [9.636, 3.955, 20.458], [6.226, 3.98, 18.278], [5.104, 1.182, 14.479], [2.628, 6.708, 17.943], [3.743, 5.028, 13.716], [5.896, 9.851, 14.664], [8.84, 6.162, 10.115], [0.298, 6.516, 16.756], [8.014, 7.738, 15.804], [7.985, 4.568, 12.351], [3.042, 9.89, 11.987], [7.744, 5.862, 16.374]]}, "structure_after_r2SCAN": {"cell_angstrom": [10.5, 10.5, 27.0], "elements": "O Si O O O Si Si Si Si O O Si O O Si O O Si O O O Si O O O O O Si Si Si O O O O O Si O Si O Si O O O Si Si O O O Si Si O O Si O Si O O O O O O Si O O Si O O O O O O Si Hf O O Hf O Hf O Hf O O Hf O Hf O O O O O Hf Hf Hf O O Hf O O O Hf O Hf O Hf O O O O Hf Hf Hf Hf O Hf O O O Hf O O O O O Hf O Hf O O O O Hf O O O O Hf O O O O O Hf O O O Li Sn O O Li O Sn O", "tags": "000101101000011110101101111000110100010111000001100111101000011001010111222211211122221111112221221122221111221112222112212122111112211121222211111111111", "positions_angstrom": [[9.705, 2.914, 5.097], [5.353, 4.503, 6.508], [2.316, 9.972, 5.622], [6.382, 3.522, 10.205], [0.91, 6.389, 7.437], [8.93, 5.649, 11.598], [5.907, 0.152, 11.333], [0.956, 6.766, 5.838], [1.982, 7.06, 11.494], [6.154, 0.969, 7.703], [7.594, 1.298, 5.535], [10.492, 2.656, 8.247], [0.578, 3.699, 7.152], [5.308, 1.627, 11.642], [5.034, 2.731, 10.525], [1.514, 7.139, 9.926], [2.056, 10.239, 10.228], [9.18, 1.547, 5.874], [7.965, 8.634, 9.948], [6.654, 5.392, 6.128], [1.648, 3.084, 11.14], [8.571, 8.334, 13.239], [1.204, 1.643, 8.625], [9.284, 9.388, 12.214], [5.038, 9.801, 12.435], [3.277, 7.999, 11.676], [10.39, 4.898, 11.611], [7.882, 5.614, 7.134], [3.874, 9.891, 6.158], [2.011, 6.292, 8.623], [8.606, 6.938, 12.455], [6.366, 6.306, 9.754], [5.508, 2.968, 5.991], [2.518, 5.553, 11.81], [10.183, 0.298, 5.524], [0.75, 9.684, 6.087], [4.953, 0.424, 5.456], [7.771, 7.136, 9.415], [9.308, 1.839, 7.472], [2.59, 4.324, 10.755], [9.937, 10.46, 9.874], [4.076, 3.862, 11.087], [0.666, 5.363, 5.015], [6.073, 1.426, 6.138], [3.725, 6.947, 6.32], [9.153, 5.271, 6.289], [5.13, 4.514, 8.129], [2.293, 4.808, 9.241], [0.044, 3.324, 11.173], [10.303, 4.247, 5.83], [4.221, 5.457, 5.863], [9.943, 3.203, 9.666], [0.906, 0.091, 9.116], [9.927, 2.401, 12.33], [6.337, 4.761, 9.196], [3.804, 10.355, 7.722], [7.489, 0.309, 11.153], [2.442, 7.147, 5.384], [4.506, 8.368, 6.083], [0.769, 9.697, 7.72], [0.193, 8.203, 5.621], [5.898, 2.489, 14.457], [5.297, 10.103, 9.916], [7.91, 7.113, 7.784], [4.909, 0.551, 8.672], [0.926, 7.465, 12.624], [7.689, 4.542, 8.355], [4.348, 1.946, 9.286], [3.37, 6.848, 7.917], [9.375, 8.082, 14.605], [7.005, 8.644, 13.519], [8.739, 9.827, 10.761], [0.735, 6.494, 21.384], [0.726, 2.491, 19.816], [0.734, 5.017, 20.0], [4.232, 1.24, 21.396], [9.492, 8.956, 18.093], [0.825, 8.051, 17.664], [2.484, 5.343, 21.816], [0.531, 2.314, 17.659], [4.82, 6.459, 16.56], [8.603, 3.173, 15.708], [5.982, 3.903, 20.29], [5.984, 0.091, 21.823], [0.731, 1.236, 21.396], [7.73, 10.27, 20.002], [3.624, 0.916, 16.8], [2.408, 3.328, 18.204], [6.34, 1.103, 18.016], [0.745, 3.805, 16.353], [5.821, 4.856, 16.18], [4.458, 2.34, 17.671], [7.733, 6.492, 21.387], [4.229, 7.74, 19.809], [0.732, 10.272, 19.995], [0.621, 6.913, 14.524], [2.481, 2.533, 21.77], [7.728, 2.493, 19.81], [9.058, 1.138, 17.706], [2.425, 10.299, 15.639], [5.985, 7.782, 21.764], [7.732, 1.241, 21.394], [4.234, 10.268, 20.007], [2.482, 3.901, 20.294], [5.407, 4.05, 14.221], [2.264, 5.757, 14.838], [0.997, 0.884, 16.442], [5.951, 8.91, 18.179], [5.982, 9.154, 20.292], [9.482, 9.157, 20.28], [4.214, 8.024, 17.588], [8.792, 3.399, 13.607], [2.509, 9.178, 18.067], [4.233, 6.487, 21.391], [2.476, 7.785, 21.761], [9.475, 2.537, 21.772], [7.728, 7.742, 19.802], [9.393, 4.923, 16.344], [4.246, 9.04, 15.647], [9.484, 5.348, 21.814], [4.232, 5.016, 20.001], [3.974, 3.897, 16.405], [9.483, 7.788, 21.751], [2.36, 4.994, 16.694], [4.229, 2.489, 19.811], [2.481, 9.154, 20.286], [7.251, 2.18, 13.649], [6.153, 2.632, 16.088], [9.383, 3.778, 18.148], [7.243, 9.7, 15.879], [7.686, 10.027, 17.734], [9.484, 0.093, 21.812], [5.983, 5.341, 21.815], [9.852, 5.17, 14.382], [2.356, 0.015, 13.631], [7.68, 2.564, 17.589], [2.478, 0.091, 21.815], [1.383, 8.519, 15.705], [7.732, 5.02, 19.999], [0.735, 7.742, 19.798], [5.98, 2.534, 21.765], [9.481, 3.905, 20.295], [6.078, 3.944, 18.116], [4.998, 1.138, 14.364], [2.488, 6.662, 17.8], [3.632, 5.021, 13.615], [5.754, 9.802, 14.566], [8.899, 6.183, 10.068], [0.16, 6.448, 16.65], [7.857, 7.7, 15.707], [7.956, 4.522, 12.211], [2.99, 9.885, 11.94], [7.601, 5.816, 16.213]]}, "run_times": ["melt and quench of 2 cells with the learned potential PET-MAD, 64 runs (153 atoms): 2,410 to 6,810 s each on 4 vCPUs (AMD EPYC, Intel Xeon).", "r²SCAN relaxation, 128 runs (153 atoms): 100 to 807 s each on 16 vCPUs (AMD EPYC, Intel Xeon).", "HSE06 single point, 4 runs (153 atoms): 536 to 932 s each on 16 vCPUs (AMD EPYC, Intel Xeon)."]}